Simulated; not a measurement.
{"formula": "GaAl2CrS6", "space_group": "C2/c", "property": "refractive index and optical absorption", "method": {"name": "r²SCAN by independent particles, moved to HSE06's gap, without excitons, local fields, phonons or spin–orbit coupling", "program": "dft", "known_error": "We have no test on magnets, and in our tests on 54 other crystals with direct gaps over 1.2 eV, it missed the refractive index measured below the gap by 3% on average."}, "notes": ["In a magnet one shift for all transitions is crude, and those within an ion's own shell, which colour many such crystals, are missing.", "HSE06 can open a false gap in a magnetic chalcogenide, pnictide or intermetallic compound of V, Cr, Fe, Co or Ni that is really a metal, or make a real gap far too wide: in one of our tests three times the measured one.", "The onsets share the error of HSE06's gap. In our tests on 44 magnetic insulators of 3d metals, HSE06 missed the measured gap, mostly an edge of absorption, by 0.7 eV on average, and was usually too wide.", "Coordinates of k are in the reciprocal axes of the conventional cell.", "The remaining notes are on the crystal's structure and ground state.", "r²SCAN can choose the wrong magnetic order, or give one to a crystal that really has none."], "caution": "The crystal's structure or ground state is in some doubt; see the notes after the results.", "structure": {"cell": {"a": 11.689, "b": 10.721, "c": 6.199, "beta": 100.99}, "sites": [["Ga", "4e", 0, 0.2355, 0.25], ["Al", "8f", 0.1871, 0.0927, 0.7997], ["Cr", "4e", 0, 0.5885, 0.25], ["S", "8f", 0.1106, 0.4149, 0.1216], ["S", "8f", 0.1201, 0.2632, 0.6064], ["S", "8f", 0.1309, 0.0853, 0.124]], "relaxed_in": "r²SCAN", "starting_structure": "a calculated one from the Alexandria database"}, "values": {"refractive_index_at_long_wavelengths": 2.56, "electronic_permittivity": 6.57, "refractive_index_at_589_nm": 2.78, "refractive_index_at_589_nm_by_polarisation": {"at 3° from a": 2.73, "along b": 2.79, "nearly perpendicular to the ab plane": 2.81}, "birefringence_at_long_wavelengths": 0.07, "birefringence_at_589_nm": 0.077, "abbe_number": null, "onset_of_direct_absorption_at_1_per_μm_eV": 2.45, "onset_above_band_gap_eV": 0.28, "onset_of_direct_absorption_at_10_per_μm_eV": 3.01, "direct_absorption_at_589_nm_per_μm": 0, "efficiency_of_an_ideal_solar_cell_0.5_μm_thick_by_direct_absorption_percent": 12.1}, "ground_state": {"method": "r²SCAN", "program": "dft", "energy_above_hull_meV_per_atom": 82, "magnetic_order": "ferromagnetic", "kind_of_order_is_decided_in_this_method": false}, "notes_on_the_results": {"notes": ["Every transition is moved up by 0.73 eV, which makes the least direct gap 2.28 eV, as in HSE06. The band gap in HSE06 is 2.17 eV, and without a phonon or the flip of a spin nothing is absorbed between the two.", "The transition across r²SCAN's least direct gap, at a point near k = (0.78, 0, −0.31), is weak: its Kane energy 2|p|²/m is 0.04 eV, as a mean over polarisations. The first transition at that point whose mean Kane energy is 1 eV or more lies 1.33 eV higher.", "Some polarisation reaches 1 per μm at 2.39 eV, and at 2.59 eV all of them do, a spread of 0.20 eV. The first polarisation lies along b and the last at 41° from c, 90° apart.", "Up to 9 eV, the mean ε₂, smoothed by 0.1 eV, has a peak of 8.0 at 7.6 eV.", "The mean index rises by 0.2384 from 656 to 486 nm, for an Abbe number of 7.5, which doesn't count, since the crystal absorbs at or near those wavelengths.", "Sunlight (AM1.5G) offers 11.1 mA/cm² above the band gap of 2.17 eV, of which a film 500 nm thick on a mirror, with no reflection at its front, absorbs 7.1 by direct transitions. With only the radiative loss of a perfect absorber with that gap, a film's efficiency would be 12.1%.", "The remaining notes are on the crystal's structure and ground state.", "The magnetic order is undecided, since the lowest states are too close to rank with confidence.", "Without a U, the gap in r²SCAN of a compound with moments on an open d shell can be several times too narrow."]}, "run_times": {"this_property": ["HSE06 single point with band energies (20 atoms, 24 k-points, bands at 8 k-points, spin-polarised): 56 s on 16 vCPUs (AMD EPYC).", "r²SCAN single point with independent-particle optics (20 atoms, 128 k-points, 157 bands, k·p interpolation between the k-points, spin-polarised): 71 s on 16 vCPUs (AMD EPYC).", "r²SCAN single point with independent-particle optics (20 atoms, 128 k-points, 1 k-point for the optics, 42 empty bands, spin-polarised): 53 s on 16 vCPUs (AMD EPYC).", "Together these used 48 vCPU-minutes."]}}